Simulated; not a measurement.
{"series": "Ions by the loss of allyl from M(allyl)Me3, in the gas", "what_changes": "the central atom, M", "about": "These values are gathered from the members' own records, and the series may have further members that aren't given here. A pair of members is compared in the methods that have both. The methods disagree on it if two put it in opposite orders, each by more than any stated margin, and it's otherwise too close to tell if one is within that margin. Signs are counted likewise. A percentage is null where the mean size is within the margin. Agreement between methods doesn't show that they're right.", "quantities": [{"quantity": "the threshold at 0 K of dissociative attachment, with the electron on what is lost, in eV", "methods_and_checks": ["A threshold is the least energy that an electron has to bring for the parts at rest, with no barrier or resonance calculated, and a negative one means that the step gives out energy. Single points in PySCF, in a triple-zeta basis with diffuse functions (quadruple zeta for CCSD(T)), on ωB97X-D3(BJ) structures, with a shared spin–orbit shift and, unless the value is vertical, zero-point energy. A member may never have been made. Each ion has the lowest form that any start reached. Other isomers weren't searched for, and may lie lower. Thresholds of attachment aren't checked against measurements."], "members": [{"member": "e⁻ + Si(allyl)Me3 → SiMe3 + allyl⁻", "ωB97M-V": 2.86, "PBE0-D3(BJ)": 2.68, "r²SCAN-D4": 2.55, "B2GP-PLYP-D3(BJ)": 2.77, "CCSD(T)": 2.83}, {"member": "e⁻ + Ge(allyl)Me3 → GeMe3 + allyl⁻", "ωB97M-V": 2.3, "PBE0-D3(BJ)": 2.26, "r²SCAN-D4": 2.13, "B2GP-PLYP-D3(BJ)": 2.36, "CCSD(T)": 2.41}, {"member": "e⁻ + Sn(allyl)Me3 → SnMe3 + allyl⁻", "ωB97M-V": 1.86, "PBE0-D3(BJ)": 1.82, "r²SCAN-D4": 1.68, "B2GP-PLYP-D3(BJ)": 1.9, "CCSD(T)": 1.95}], "agreement": {"margin": 0.05, "all methods": {"on_each_member's_sign": {"agree": 3, "disagree": 0}, "on_each_pair's_order": {"agree": 3, "disagree": 0}}, "PBE0-D3(BJ) against ωB97M-V": {"on_each_member's_sign": {"agree": 3, "disagree": 0}, "on_each_pair's_order": {"agree": 3, "disagree": 0}, "mean_difference": -0.0867, "mean_absolute_difference_as_percent_of_the_mean_size": 3.7, "mean_absolute_difference_in_changes_between_members_as_percent_of_their_mean_size": 14.0}, "r²SCAN-D4 against ωB97M-V": {"on_each_member's_sign": {"agree": 3, "disagree": 0}, "on_each_pair's_order": {"agree": 3, "disagree": 0}, "mean_difference": -0.22, "mean_absolute_difference_as_percent_of_the_mean_size": 9.4, "mean_absolute_difference_in_changes_between_members_as_percent_of_their_mean_size": 14.0}, "B2GP-PLYP-D3(BJ) against ωB97M-V": {"on_each_member's_sign": {"agree": 3, "disagree": 0}, "on_each_pair's_order": {"agree": 3, "disagree": 0}, "mean_difference": 0.00333, "mean_absolute_difference_as_percent_of_the_mean_size": 2.7, "mean_absolute_difference_in_changes_between_members_as_percent_of_their_mean_size": 15.0}, "CCSD(T) against ωB97M-V": {"on_each_member's_sign": {"agree": 3, "disagree": 0}, "on_each_pair's_order": {"agree": 3, "disagree": 0}, "mean_difference": 0.0567, "mean_absolute_difference_as_percent_of_the_mean_size": 3.3, "mean_absolute_difference_in_changes_between_members_as_percent_of_their_mean_size": 14.0}}}, {"quantity": "the threshold at 0 K of dissociative ionisation, in eV", "methods_and_checks": ["A threshold is the least energy that an electron has to bring for the parts at rest, with no barrier or resonance calculated, and a negative one means that the step gives out energy. Single points in PySCF, in a triple-zeta basis with diffuse functions (quadruple zeta for CCSD(T)), on ωB97X-D3(BJ) structures, with a shared spin–orbit shift and, unless the value is vertical, zero-point energy. A member may never have been made. Each ion has the lowest form that any start reached. Other isomers weren't searched for, and may lie lower. The check that follows covers only the members that are marked as within it. On 16 measured thresholds of dissociative ionisation (of halomethanes, three hydrides and three carbonyls), ωB97M-V is off by a mean of 0.25 eV (2.1%), which passes the limit of 3% that was set beforehand, as do its trends."], "members": [{"member": "e⁻ + Si(allyl)Me3 → SiMe3⁺ + allyl + 2 e⁻", "ωB97M-V": 9.39, "PBE0-D3(BJ)": 9.31, "r²SCAN-D4": 9.18, "B2GP-PLYP-D3(BJ)": 9.4, "CCSD(T)": 9.56}, {"member": "e⁻ + Ge(allyl)Me3 → GeMe3⁺ + allyl + 2 e⁻", "ωB97M-V": 9.02, "PBE0-D3(BJ)": 8.93, "r²SCAN-D4": 8.83, "B2GP-PLYP-D3(BJ)": 9.07, "CCSD(T)": 9.21}, {"member": "e⁻ + Sn(allyl)Me3 → SnMe3⁺ + allyl + 2 e⁻", "ωB97M-V": 8.64, "PBE0-D3(BJ)": 8.52, "r²SCAN-D4": 8.41, "B2GP-PLYP-D3(BJ)": 8.66, "CCSD(T)": 8.79}], "agreement": {"margin": 0.05, "all methods": {"on_each_member's_sign": {"agree": 3, "disagree": 0}, "on_each_pair's_order": {"agree": 3, "disagree": 0}}, "PBE0-D3(BJ) against ωB97M-V": {"on_each_member's_sign": {"agree": 3, "disagree": 0}, "on_each_pair's_order": {"agree": 3, "disagree": 0}, "mean_difference": -0.0967, "mean_absolute_difference_as_percent_of_the_mean_size": 1.1, "mean_absolute_difference_in_changes_between_members_as_percent_of_their_mean_size": 5.3}, "r²SCAN-D4 against ωB97M-V": {"on_each_member's_sign": {"agree": 3, "disagree": 0}, "on_each_pair's_order": {"agree": 3, "disagree": 0}, "mean_difference": -0.21, "mean_absolute_difference_as_percent_of_the_mean_size": 2.3, "mean_absolute_difference_in_changes_between_members_as_percent_of_their_mean_size": 5.3}, "B2GP-PLYP-D3(BJ) against ωB97M-V": {"on_each_member's_sign": {"agree": 3, "disagree": 0}, "on_each_pair's_order": {"agree": 3, "disagree": 0}, "mean_difference": 0.0267, "mean_absolute_difference_as_percent_of_the_mean_size": 0.3, "mean_absolute_difference_in_changes_between_members_as_percent_of_their_mean_size": 5.3}, "CCSD(T) against ωB97M-V": {"on_each_member's_sign": {"agree": 3, "disagree": 0}, "on_each_pair's_order": {"agree": 3, "disagree": 0}, "mean_difference": 0.17, "mean_absolute_difference_as_percent_of_the_mean_size": 1.9, "mean_absolute_difference_in_changes_between_members_as_percent_of_their_mean_size": 5.3}}}, {"quantity": "the threshold at 0 K of dissociative attachment, with the electron on what remains, in eV", "methods_and_checks": ["A threshold is the least energy that an electron has to bring for the parts at rest, with no barrier or resonance calculated, and a negative one means that the step gives out energy. Single points in PySCF, in a triple-zeta basis with diffuse functions (quadruple zeta for CCSD(T)), on ωB97X-D3(BJ) structures, with a shared spin–orbit shift and, unless the value is vertical, zero-point energy. A member may never have been made. Each ion has the lowest form that any start reached. Other isomers weren't searched for, and may lie lower. Thresholds of attachment aren't checked against measurements."], "members": [{"member": "e⁻ + Si(allyl)Me3 → SiMe3⁻ + allyl", "ωB97M-V": 2.42, "PBE0-D3(BJ)": 2.36, "r²SCAN-D4": 2.2, "B2GP-PLYP-D3(BJ)": 2.46, "CCSD(T)": 2.39}, {"member": "e⁻ + Ge(allyl)Me3 → GeMe3⁻ + allyl", "ωB97M-V": 1.56, "PBE0-D3(BJ)": 1.56, "r²SCAN-D4": 1.34, "B2GP-PLYP-D3(BJ)": 1.66, "CCSD(T)": 1.62}, {"member": "e⁻ + Sn(allyl)Me3 → SnMe3⁻ + allyl", "ωB97M-V": 0.78, "PBE0-D3(BJ)": 0.75, "r²SCAN-D4": 0.5, "B2GP-PLYP-D3(BJ)": 0.8, "CCSD(T)": 0.8}], "agreement": {"margin": 0.05, "all methods": {"on_each_member's_sign": {"agree": 3, "disagree": 0}, "on_each_pair's_order": {"agree": 3, "disagree": 0}}, "PBE0-D3(BJ) against ωB97M-V": {"on_each_member's_sign": {"agree": 3, "disagree": 0}, "on_each_pair's_order": {"agree": 3, "disagree": 0}, "mean_difference": -0.03, "mean_absolute_difference_as_percent_of_the_mean_size": 1.9, "mean_absolute_difference_in_changes_between_members_as_percent_of_their_mean_size": 3.7}, "r²SCAN-D4 against ωB97M-V": {"on_each_member's_sign": {"agree": 3, "disagree": 0}, "on_each_pair's_order": {"agree": 3, "disagree": 0}, "mean_difference": -0.24, "mean_absolute_difference_as_percent_of_the_mean_size": 15.1, "mean_absolute_difference_in_changes_between_members_as_percent_of_their_mean_size": 3.7}, "B2GP-PLYP-D3(BJ) against ωB97M-V": {"on_each_member's_sign": {"agree": 3, "disagree": 0}, "on_each_pair's_order": {"agree": 3, "disagree": 0}, "mean_difference": 0.0533, "mean_absolute_difference_as_percent_of_the_mean_size": 3.4, "mean_absolute_difference_in_changes_between_members_as_percent_of_their_mean_size": 4.9}, "CCSD(T) against ωB97M-V": {"on_each_member's_sign": {"agree": 3, "disagree": 0}, "on_each_pair's_order": {"agree": 3, "disagree": 0}, "mean_difference": 0.0167, "mean_absolute_difference_as_percent_of_the_mean_size": 2.3, "mean_absolute_difference_in_changes_between_members_as_percent_of_their_mean_size": 5.5}}}]}